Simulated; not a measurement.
{"material": "amorphous Ge₅₀Sn₁₅Sb₅Te₃₀", "nominal_atomic_percent": {"Ge": 50.0, "Sb": 5.0, "Sn": 15.0, "Te": 30.0}, "how_its_cells_were_made": "A learned potential (a NEP) cooled 6 melts of about 100 atoms (starting temperature 1200 K) at 0.7 K/ps, under 0.3 GPa, and another, PET-MAD, annealed them. VASP, in r²SCAN+rVV10 without spin, then relaxed each glass's atoms and volume at 0 K. The melts were cooled under a load, which was chosen to bring six trial glasses near their measured densities. So fast a quench leaves more disorder than a real glass has, and the composition may really crystallise or unmix.", "cell": "Number 2 of 6. One cell's values scatter about the glass's.", "atoms_in_the_cell": {"Ge": 50, "Sb": 6, "Sn": 15, "Te": 30}, "structure": {"method": "A learned potential's quench, last relaxed in r²SCAN+rVV10 by our DFT code.", "cubic_cell_side_angstrom": 14.208, "positions_angstrom": {"Ge": [[4.38, 7.79, 13.67], [3.01, 6.94, 11.85], [1.35, 7.06, 6.04], [5.99, 6.11, 0.32], [3.39, 4.91, 8.56], [11.32, 5.01, 2.41], [7.9, 7.54, 1.11], [3.43, 0.69, 8.19], [12.14, 3.55, 12.25], [10.48, 10.12, 3.99], [1.34, 5.62, 3.63], [1.69, 6.7, 8.48], [0.95, 3.3, 4.48], [2.74, 10.95, 0.68], [12.62, 3.78, 8.07], [11.43, 10.58, 12.29], [9.84, 7.93, 4.79], [11.2, 3.17, 4.01], [11.97, 6.82, 5.26], [0.63, 0.36, 11.44], [6.97, 3.05, 7.05], [13.22, 6.35, 3.2], [1.85, 13.58, 6.8], [2.33, 13.63, 4.35], [0.22, 2.75, 6.79], [9.31, 6.42, 2.89], [0.05, 4.51, 11.47], [8.83, 4.81, 6.63], [13.15, 8.37, 1.81], [4.45, 5.23, 10.82], [12.74, 13.28, 4.87], [1.18, 5.98, 13.14], [10.31, 13.78, 4.57], [2.21, 2.8, 8.27], [10.02, 6.37, 12.96], [8.55, 7.25, 6.79], [13.89, 7.89, 13.68], [11.88, 6.94, 10.26], [13.82, 0.35, 6.68], [1.39, 2.62, 10.63], [12.48, 13.9, 8.62], [12.72, 10.72, 4.99], [14.05, 12.71, 10.02], [11.03, 4.52, 0.04], [2.01, 5.06, 1.16], [11.75, 8.07, 12.48], [2.83, 8.46, 9.93], [13.76, 5.68, 9.32], [11.29, 4.62, 6.2], [8.75, 11.87, 4.24]], "Sb": [[5.61, 1.97, 0.54], [10.22, 4.82, 10.74], [10.8, 9.51, 1.45], [13.48, 2.03, 2.86], [4.55, 4.56, 1.93], [0.06, 13.39, 2.65]], "Sn": [[3.1, 11.01, 11.01], [4.78, 0.5, 10.65], [10.91, 1.83, 9.19], [12.99, 10.21, 10.11], [5.85, 7.76, 6.74], [9.11, 0.59, 12.48], [6.94, 12.28, 2.12], [4.13, 7.08, 3.49], [3.05, 0.67, 1.38], [7.83, 13.91, 8.37], [7.84, 8.0, 12.51], [4.8, 11.64, 6.85], [12.31, 11.77, 0.4], [9.7, 1.34, 2.52], [8.74, 11.0, 9.31]], "Te": [[6.43, 8.83, 2.91], [5.04, 10.3, 13.32], [4.17, 11.9, 3.59], [9.64, 8.04, 9.09], [9.59, 1.26, 6.49], [6.81, 0.97, 2.98], [3.24, 1.99, 4.23], [9.68, 13.23, 0.72], [8.86, 3.02, 0.11], [7.07, 2.23, 9.74], [3.56, 2.94, 12.06], [1.46, 11.45, 8.19], [2.63, 13.59, 12.84], [0.68, 10.23, 12.96], [5.44, 7.97, 9.56], [3.18, 8.91, 5.58], [6.3, 13.9, 13.08], [7.6, 10.88, 6.41], [2.61, 8.25, 1.35], [0.39, 10.18, 3.13], [8.82, 11.0, 12.32], [13.38, 8.58, 6.65], [5.53, 0.28, 6.6], [1.02, 2.66, 0.57], [7.79, 4.64, 4.14], [6.71, 4.94, 12.23], [4.92, 4.96, 6.45], [12.47, 0.87, 12.57], [11.34, 11.59, 7.91], [5.69, 11.95, 9.78]]}}, "density": {"method": "The volume that VASP's r²SCAN+rVV10 gave after the learned potential's quench.", "known_error": "It was about 4% under the measured density in 32 chalcogenide glasses and films.", "g_per_cm3": 5.77}, "thermal_conductivity": {"method": "Calculated by the harmonic theory of Allen and Feldman, in r²SCAN+rVV10 without spin, by our plane-wave PAW DFT code. That relaxed the cell's atoms again at its volume, to 0.003 eV/Å, and found its force constants by perturbation theory, at 300 eV and Γ. They were interpolated to 4×4×4 wavevectors. The long-ranged forces of the Born charges are left out in this cell, where the filled and empty levels at that k-point, which may be a defect's, lie within 0.5 eV, and the levels there are smeared by 0.05 eV. A mode's diffusivity sums its couplings to the others by the heat flux, and we gave that sum's delta function a Gaussian's standard deviation of 0.36 meV, which is four spacings of the lower half of the modes. The modes have Bose–Einstein statistics, and the structure is frozen at every temperature. Anharmonicity, the long free paths of sound waves, any electrons' heat and a film's interfaces are left out.", "known_error": "It usually reads low, and it failed its check on changes. For about 35 chalcogenide glasses and films at room temperature, it gave a median of about 0.75 of the measured value, and 0.6 to 1.15 for eight in ten. Most bulk selenides read about 0.7, as did Ge₂Sb₂Te₅, the best-measured film, while one laboratory's films and two Te-rich glasses mostly read high. It followed the changes among bulk Ge–Ga–Se glasses, but among like tellurides it did worse than assuming none. Other temperatures are unchecked, and many such glasses soften or crystallise below 600 K.", "at_300_k_w_per_m_k": 0.197, "along_x_y_and_z_at_300_k_w_per_m_k": [0.195, 0.199, 0.198], "by_temperature_w_per_m_k": {"100 K": 0.18, "150 K": 0.19, "200 K": 0.194, "250 K": 0.196, "300 K": 0.197, "400 K": 0.199, "500 K": 0.199, "600 K": 0.199}}, "run_times": ["r²SCAN+rVV10 relaxation, perturbation theory and Allen–Feldman sums in our DFT code (101 atoms): 911 s on 16 vCPUs (AMD EPYC)."]}